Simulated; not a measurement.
{"formula": "Sr2Au4ZnGe3", "space_group": "P-4m2", "property": "relaxed structure and formation energy", "method": {"name": "r²SCAN", "program": "our DFT code", "known_error": "On alloys and other crystals with few anions or none in our tests, it missed measured formation enthalpies by 0.05 eV per atom and volumes by 1.5% on average. Its competing phases and elements may have used any of our builds. Put on one zero, their energies agreed within 0.13 meV per atom in nine of ten, but about one magnetic run in fifty ended in another state."}, "notes": ["A learned potential took the relaxation's first steps, and DFT finished it. No distortion of lower symmetry was looked for, except any that an order of spins or orbitals brings, so the crystal may be unstable against one.", "The values with spin–orbit coupling rest on a further run, with no atom moved. All the others leave it out. In our tests on six compounds, our DFT code and VASP differed by 0.01 eV per atom on average in the coupling's effect on the formation energy.", "The hull is built from a list of measured and predicted phases of these elements, in the same method. Most of those were relaxed by a learned potential and then loosely by DFT, which in a few left the potential's cell as it was.", "In our tests the cohesive energies of 22 transition metals missed by 0.4 eV per atom on average, and a compound carries its elements' errors in proportion.", "The states at the Fermi level are averaged over about 0.1 eV.", "A label such as Au1 counts that element's sites, in the structure's order.", "The formation energy is relative to fcc Sr (ferromagnetic in r²SCAN, unlike the real metal; the moments lower that metal by about 8 meV per Sr atom), fcc Au, hcp Zn and diamond Ge.", "Our list of phases has no other structure of this formula, so none was compared."], "values": {"formation_energy_eV_per_atom": -0.54, "energy_above_hull_meV_per_atom": 2, "cohesive_energy_eV_per_atom": 3.58, "band_gap_eV": 0.0, "states_at_fermi_level_per_eV_per_atom": 0.42, "unenhanced_sommerfeld_coefficient_mJ_per_K2_per_mol_of_atoms": 1.0, "density_g_per_cm3": 9.73, "volume_Å3_per_atom": 21.27, "magnetic_order": "none", "formation_energy_with_spin_orbit_eV_per_atom": -0.556, "band_gap_with_spin_orbit_eV": 0.0, "states_at_fermi_level_with_spin_orbit_per_eV_per_atom": 0.42, "dimensions_of_bonding": 3, "is_polar": false, "nearest_neighbours_Å": {"Au–Ge": 2.55, "Au–Zn": 2.61, "Sr–Ge": 3.4}, "neighbours": {"Sr": "6 Ge (4 at 3.40 and 2 at 3.48 Å), 8 Au (4 at 3.44 and 4 at 3.45 Å) and 2 Zn at 3.48 Å [1 more Ge at 3.98 Å]", "Au1 and Au2": "4 Ge at 2.64 Å, 4 Au at 3.18 Å and 4 Sr at 3.44 Å", "Au3": "3 Ge (1 at 2.55 and 2 at 2.61 Å), 2 Zn at 2.61 Å and 4 Sr at 3.45 Å", "Zn": "4 Au at 2.61 Å, 4 Ge at 3.18 Å and 4 Sr at 3.48 Å", "Ge1": "4 Au at 2.61 Å, 4 Zn at 3.18 Å and 4 Sr at 3.48 Å", "Ge2": "5 Au (1 at 2.55 and 4 at 2.64 Å) and 4 Sr at 3.40 Å [1 more Sr at 3.98 Å]"}, "lowest_mixture_of_other_formulas": [{"formula": "SrAu2Ge2", "space_group": "I4/mmm", "share_of_atoms": 0.444, "formation_energy_eV_per_atom": -0.514, "structure_is_from": "the Materials Project"}, {"formula": "Sr2Au6Zn3", "space_group": "R-3c", "share_of_atoms": 0.367, "formation_energy_eV_per_atom": -0.593, "structure_is_from": "the Materials Project"}, {"formula": "Sr2AuGe3", "space_group": "Fmmm", "share_of_atoms": 0.133, "formation_energy_eV_per_atom": -0.722, "structure_is_from": "OQMD"}, {"formula": "Ge", "share_of_atoms": 0.056}], "energy_above_that_mixture_meV_per_atom": 2}, "structure": {"cell": {"a": 4.497, "c": 10.518}, "sites": [["Sr", "2g", 0, 0.5, 0.2471], ["Au", "1a", 0, 0, 0], ["Au", "1b", 0.5, 0.5, 0], ["Au", "2g", 0, 0.5, 0.6256], ["Zn", "1c", 0.5, 0.5, 0.5], ["Ge", "1d", 0, 0, 0.5], ["Ge", "2g", 0, 0.5, 0.8683]], "relaxed_in": "r²SCAN", "before_relaxation": {"source": "a calculated one from the Alexandria database", "space_group": "P-4m2", "cell": {"a": 4.523, "c": 10.774}, "sites": [["Sr", "2g", 0, 0.5, 0.2465], ["Au", "1a", 0, 0, 0], ["Au", "1b", 0.5, 0.5, 0], ["Au", "2g", 0, 0.5, 0.6286], ["Zn", "1c", 0.5, 0.5, 0.5], ["Ge", "1d", 0, 0, 0.5], ["Ge", "2g", 0, 0.5, 0.8675]]}}, "notes_on_the_results": {"notes": ["The relaxed crystal is itself among the listed phases, one from Alexandria.", "No lower state came from starting with parallel spins."]}, "run_times": {"relaxation_and_ground_state": ["The learned potential PET-MAD, first guess at the structure, which DFT may not use (10 atoms): 14 s on 4 vCPUs (AMD EPYC).", "Our DFT code, r²SCAN single point, 5 runs (10 atoms): from 9 s (144 k-points, light settings) to 26 s (432 k-points) on 4 vCPUs (AMD EPYC), summing to 90 s.", "Our DFT code, r²SCAN relaxation (10 atoms, 196 k-points, 4 steps): 11 s on 16 vCPUs (AMD EPYC).", "Our DFT code, r²SCAN single point with band energies (10 atoms, 216 k-points, bands at 121 k-points): 20 s on 16 vCPUs (AMD EPYC).", "Our DFT code, r²SCAN single point with density of states (10 atoms, 147 k-points, 1,176-point k-mesh for the density of states): 14 s on 16 vCPUs (AMD EPYC).", "Our DFT code, r²SCAN+SOC single point with density of states (10 atoms, 147 k-points, 1,176-point k-mesh for the density of states): 39 s on 16 vCPUs (AMD EPYC).", "Together these used 29 vCPU-minutes."]}}